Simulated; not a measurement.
{"formula": "Sc2Ni9Al", "space_group": "P4/mmm", "property": "plasma frequency and Fermi velocity", "method": {"name": "r²SCAN", "program": "The DFT code and BoltzTraP2 26.3.1", "known_error": "In our tests on 28 metals, its plasma frequencies missed the measured ones by 13% in the median and were mostly too high, most of all in the magnets Fe and FeSn, at 1.7 and 2.6 times the measured."}, "notes": ["BoltzTraP2 interpolated the bands from 889 irreducible k-points. The sums over the Fermi surface are at 300 K, without spin–orbit coupling. The plasma frequency is Drude's, unscreened. All electrons are taken to have one mean free path λ, which isn't calculated. Correlations that make electrons heavier are left out.", "These are the figures of the magnetic order that is given, and can change much with that order."], "caution": "The crystal's structure or ground state is in some doubt; see the notes after the results.", "structure": {"cell": {"a": 3.64, "c": 10.784}, "sites": [["Sc", "2g", 0, 0, 0.3283], ["Ni", "1c", 0.5, 0.5, 0], ["Ni", "2e", 0, 0.5, 0.5], ["Ni", "2h", 0.5, 0.5, 0.3274], ["Ni", "4i", 0, 0.5, 0.1546], ["Al", "1a", 0, 0, 0]], "relaxed_in": "r²SCAN", "starting_structure": "a calculated one from the Alexandria database"}, "values": {"plasma_frequency_eV": 3.22, "rms_fermi_velocity_1e5_m_per_s": 2.63, "resistivity_times_mean_free_path_1e-16_ohm_m2": 15.7, "lowest_plasma_frequency_eV": 2.85, "highest_plasma_frequency_eV": 3.39, "resistivity_times_mean_free_path_along_best_axis_1e-16_ohm_m2": 14.2, "resistivity_times_mean_free_path_along_worst_axis_1e-16_ohm_m2": 19.9, "spin_polarisation_of_current_percent": -2}, "ground_state": {"method": "r²SCAN", "program": "dft", "energy_above_hull_meV_per_atom": 25, "magnetic_order": "ferromagnetic"}, "notes_on_the_results": {"notes": ["The plasma frequency is 3.39 eV in the ab plane and 2.85 along c, with a root mean square of 3.22.", "The resistivity times λ is 14.2 × 10⁻¹⁶ Ω m² in the ab plane and 19.9 along c, with a harmonic mean of 15.7.", "The mean plasma frequency is 2.25 eV for the majority spin and 2.30 eV for the minority spin, which add in squares. In these sums the two spins have 0.08 and 0.60 states per eV and atom, with root-mean-square velocities of 5.31 and 2.00 × 10⁵ m/s. With one relaxation time, the current's spin polarisation is 2%, in favour of the minority spin.", "The remaining notes are on the crystal's structure and ground state.", "DFT often gives a metal weak moments that the real one lacks, so this one's may not be real."]}, "run_times": {"this_property": ["r²SCAN single point with band energies, 9 runs (12 atoms, 588 k-points, spin-polarised): from 17 s (bands at 60 k-points) to 43 s (bands at 320 k-points) on 16 vCPUs (AMD EPYC), summing to 4.6 min.", "BoltzTraP2, band interpolation and Boltzmann transport, 4 runs (12 atoms): from 7 s (19 bands, 60 irreducible k-points) to 13 s (20 bands, 889 irreducible k-points) on 4 vCPUs (AMD EPYC), summing to 36 s.", "Together these used 76 vCPU-minutes."]}}